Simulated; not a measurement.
{"material": "amorphous SiO₂/largely crystalline HfO₂ with an oxide layer of 50% Sr and 50% V", "family": "dipole layers between amorphous silica and largely crystalline hafnia", "design": {"dopant": "V", "codopant": "Sr", "share": 50}, "added_cations_1e14_per_cm2": {"Sr": 3.63, "V": 3.63}, "method": "Learned potentials made this structure. NEP89 quenched the two films, and PET-MAD relaxed them, and then, with every mass set to 25 u, melted the middle of the stack at 5000 K, held it at 3200 K for 4.5 ps, cooled it to 1400 K in 9 ps and then to 100 K, and relaxed it. r²SCAN at 500 eV (PAW, Γ point, dipole correction) then relaxed it for up to 12 steps, towards 0.12 eV/Å. Atoms tagged 0 stayed where the potentials put them, and those tagged 2 moved as one body. The undoped stacks' and crystalline oxides' values were calculated beforehand in the DFT code, with the same PAW files. A threshold shift is the vacuum step of a blank, which is the same stack with a layer of HfO₂, less this stack's.", "check_against_measurements": "This method missed its check: for six elements, differences between mean shifts were 0.32 V off, where 0.25 was allowed and predicting no change gives 0.44. That supports a large change's direction, and not its size. The other quantities are unchecked. Measured with Sr alone, in other stacks: the most negative of five caps of unknown dose (Kirsch et al., Applied Physics Letters, 2008), whose shifts were 0.25 to 0.6 V in size (Sivasubramani et al., VLSI Symposium 2007). No measured shift was compared for V.", "limits": "There is no silicon channel, gate metal or fixed charge, and the layer was put at the interface by hand. The potentials have no explicit long-range electrostatics. PET-MAD's energies favour large dipoles more than r²SCAN's do, so it probably exaggerates differences between layers. The slab's free faces can set its gap. The melt's height is fixed by an assumed volume for each oxide, which the added thickness mostly repeats.", "note": "This is one small glass. Its step scatters from glass to glass by 0.6 to 1.2 V, depending on the layer, so only the mean of many is a prediction. A state's shares are as the DFT code divides it among the atoms, and another division would give other shares.", "zero_of_the_shifts": "The blank only adds HfO₂ to HfO₂, which should shift nothing, yet its vacuum step lies 0.26 ± 0.05 V from that of the stack with no layer, for an unknown cause. So the zero of these shifts is unsure by about that much, and those from the blank were mostly more negative than the measured ones.", "threshold_shift_of_all_cells_V": {"mean": -0.648, "standard_error": 0.08, "cells": 126, "mean_from_the_stack_with_no_layer": -0.387}, "r2SCAN": {"vacuum_step_hafnia_less_silica_eV": -1.531, "slab_gap_eV": 2.374, "highest_filled_state_shares": {"O": 0.94, "Si": 0.0, "Hf": 0.06, "V": 0.0, "Sr": 0.0}, "lowest_empty_state_shares": {"O": 0.25, "Si": 0.01, "Hf": 0.02, "V": 0.71, "Sr": 0.0}, "threshold_shift_V": -0.114, "largest_force_left_eV_per_angstrom": 0.091, "dopants": {"Sr": {"effective_coordination_number": 5.31, "oxygen_bond_angstrom": 2.531, "share_of_its_oxygens_on_Si": 0.38, "share_of_its_oxygens_on_Hf": 0.62}, "V": {"effective_coordination_number": 4.02, "oxygen_bond_angstrom": 1.721, "share_of_its_oxygens_on_Si": 0.06, "share_of_its_oxygens_on_Hf": 0.75}}, "Si_O_Si_bridges": 43, "oxygens_on_one_Si": 10, "O_O_bonds": 0}, "structure_from_the_learned_potentials": {"cell_angstrom": [10.5, 10.5, 30.0], "elements": "O O O O O O Si Si Si O O O Si O Si Si Si Si O O O O O Si O O O Si O O Si O O O Si O O O Si O O Si O O O O O Si Si O Si O O O O O Si O O Si O Si O Si Si Si O O Si O O O O Hf Hf O Hf Hf O O Hf O O O Hf O O O O O O O Hf O Hf O O O O O Hf Hf O O O Hf Hf Hf O Hf O Hf O O O Hf O Hf O O O O O Hf O O O O O Hf O O Hf O Hf O O O Hf O O Hf Hf O O V V O Sr O O V O V O O Sr O O O O O O O Sr Sr", "tags": "1100110000001101000110000111010110110110110000010000101110000101010101111222211212222121212221212122212221121111211212122121111222121111111122121111111111111111111111", "positions_angstrom": [[7.274, 8.478, 19.091], [3.552, 5.113, 10.799], [2.245, 6.961, 6.196], [9.739, 0.756, 5.409], [0.364, 3.866, 10.913], [6.284, 10.339, 10.855], [4.377, 3.445, 6.977], [8.325, 4.834, 6.758], [2.793, 5.748, 7.124], [3.972, 4.904, 6.345], [1.731, 2.239, 9.048], [9.006, 8.667, 5.737], [3.325, 0.848, 11.468], [2.184, 10.282, 11.981], [6.05, 4.673, 8.986], [6.161, 0.666, 12.292], [5.438, 9.182, 6.814], [8.047, 7.608, 6.534], [8.058, 1.578, 7.18], [0.175, 1.261, 11.066], [4.141, 7.676, 10.908], [2.16, 9.079, 7.947], [0.265, 2.458, 6.986], [9.608, 6.411, 8.769], [4.755, 3.789, 8.538], [6.877, 3.799, 10.055], [3.988, 6.228, 13.067], [0.595, 10.232, 11.465], [3.973, 8.956, 6.138], [8.404, 4.285, 12.064], [6.451, 1.424, 7.058], [6.996, 2.05, 12.116], [10.34, 5.938, 12.727], [10.213, 9.863, 7.616], [9.826, 4.993, 11.564], [3.13, 3.897, 13.273], [1.187, 9.284, 5.539], [5.647, 6.109, 9.564], [4.911, 2.866, 17.322], [9.506, 5.06, 7.87], [9.381, 6.013, 10.314], [4.077, 4.784, 12.33], [5.422, 9.258, 8.457], [1.712, 4.614, 7.596], [3.032, 2.526, 6.864], [6.487, 8.022, 6.407], [5.645, 2.652, 6.346], [4.078, 6.386, 9.891], [9.346, 2.083, 6.32], [3.34, 6.514, 8.437], [2.411, 8.58, 6.411], [6.914, 4.845, 7.604], [4.57, 1.04, 12.473], [8.411, 7.38, 8.143], [0.56, 9.409, 10.075], [6.621, 10.314, 13.575], [1.148, 2.482, 10.579], [0.404, 7.352, 8.54], [8.251, 6.157, 5.821], [1.647, 2.975, 7.618], [6.047, 0.08, 6.254], [4.656, 7.596, 12.484], [5.942, 1.275, 8.591], [6.986, 3.604, 11.661], [10.173, 9.781, 5.995], [5.393, 0.029, 9.487], [8.738, 3.546, 5.836], [3.896, 0.365, 10.024], [0.667, 8.96, 8.56], [3.831, 5.939, 18.074], [10.338, 9.428, 12.598], [2.545, 2.264, 11.385], [9.119, 3.958, 16.562], [2.081, 4.49, 23.058], [9.078, 4.484, 23.064], [0.329, 0.349, 22.767], [0.334, 7.074, 24.16], [7.337, 7.179, 20.517], [5.688, 9.57, 20.98], [7.332, 5.6, 22.78], [7.337, 10.396, 19.989], [7.332, 0.35, 22.774], [5.583, 5.93, 24.591], [0.313, 3.071, 22.576], [3.83, 1.821, 24.159], [8.988, 1.318, 15.408], [2.079, 0.681, 24.577], [7.667, 8.105, 15.321], [5.578, 3.118, 24.544], [2.004, 9.627, 20.902], [2.089, 8.374, 24.523], [3.848, 8.323, 22.571], [0.325, 1.822, 24.159], [2.194, 4.458, 20.933], [3.839, 7.076, 24.159], [0.512, 4.29, 18.61], [9.084, 8.371, 24.537], [9.32, 6.975, 20.531], [2.085, 5.934, 24.583], [2.072, 3.121, 24.526], [5.584, 9.736, 23.055], [1.257, 0.424, 19.255], [9.08, 0.676, 24.584], [3.833, 0.35, 22.765], [5.589, 8.372, 24.534], [7.334, 3.64, 20.364], [5.935, 8.76, 14.691], [5.584, 4.485, 23.067], [7.755, 0.376, 18.07], [4.241, 2.242, 20.505], [0.387, 9.103, 18.921], [3.755, 5.529, 20.05], [5.575, 0.676, 24.582], [4.324, 3.318, 18.788], [8.41, 2.888, 18.961], [7.328, 1.822, 24.166], [6.252, 1.739, 20.335], [9.08, 9.735, 23.057], [3.942, 8.555, 18.362], [9.087, 5.928, 24.588], [3.838, 3.072, 22.578], [2.253, 2.001, 20.182], [3.836, 5.598, 22.774], [8.19, 2.11, 17.214], [6.452, 3.296, 17.015], [5.277, 4.191, 20.95], [0.295, 9.766, 15.577], [9.071, 3.119, 24.542], [7.326, 3.069, 22.581], [2.082, 9.74, 23.051], [8.901, 9.747, 20.968], [0.33, 5.597, 22.774], [3.899, 8.728, 20.404], [10.338, 1.457, 20.061], [0.451, 3.284, 20.403], [9.165, 4.177, 21.039], [9.738, 6.414, 17.255], [3.973, 0.236, 19.458], [2.367, 3.515, 15.007], [7.15, 5.469, 19.483], [0.328, 8.321, 22.574], [7.336, 7.076, 24.166], [0.507, 7.953, 20.504], [7.338, 8.32, 22.576], [2.582, 7.364, 16.076], [0.094, 0.911, 15.78], [3.934, 7.295, 16.969], [5.075, 6.981, 20.52], [7.245, 5.748, 16.963], [2.417, 0.291, 17.365], [5.287, 6.959, 15.971], [3.993, 10.347, 17.607], [4.106, 8.738, 13.476], [10.431, 4.899, 17.11], [10.478, 1.245, 17.469], [3.905, 3.351, 16.169], [1.755, 8.503, 13.985], [6.228, 7.604, 12.887], [1.177, 4.807, 15.878], [5.017, 1.239, 17.292], [1.322, 1.861, 14.929], [2.392, 7.098, 20.306], [5.634, 4.282, 12.302], [4.59, 9.445, 16.189], [9.056, 8.863, 17.24], [8.674, 7.733, 12.945]]}, "structure_after_r2SCAN": {"cell_angstrom": [10.5, 10.5, 30.0], "elements": "O O O O O O Si Si Si O O O Si O Si Si Si Si O O O O O Si O O O Si O O Si O O O Si O O O Si O O Si O O O O O Si Si O Si O O O O O Si O O Si O Si O Si Si Si O O Si O O O O Hf Hf O Hf Hf O O Hf O O O Hf O O O O O O O Hf O Hf O O O O O Hf Hf O O O Hf Hf Hf O Hf O Hf O O O Hf O Hf O O O O O Hf O O O O O Hf O O Hf O Hf O O O Hf O O Hf Hf O O V V O Sr O O V O V O O Sr O O O O O O O Sr Sr", "tags": "1100110000001101000110000111010110110110110000010000101110000101010101111222211212222121212221212122212221121111211212122121111222121111111122121111111111111111111111", "positions_angstrom": [[7.588, 8.713, 18.824], [3.639, 5.168, 10.759], [2.245, 6.961, 6.196], [9.739, 0.756, 5.409], [0.416, 3.899, 10.889], [6.331, 10.38, 10.815], [4.377, 3.445, 6.977], [8.325, 4.834, 6.758], [2.793, 5.748, 7.124], [3.972, 4.904, 6.345], [1.731, 2.239, 9.048], [9.006, 8.667, 5.737], [3.364, 0.875, 11.462], [2.222, 10.31, 11.967], [6.05, 4.673, 8.986], [6.222, 0.739, 12.226], [5.438, 9.182, 6.814], [8.047, 7.608, 6.534], [8.058, 1.578, 7.18], [0.2, 1.293, 11.084], [4.167, 7.752, 10.828], [2.16, 9.079, 7.947], [0.265, 2.458, 6.986], [9.608, 6.411, 8.769], [4.755, 3.789, 8.538], [6.925, 3.846, 10.045], [4.044, 6.338, 13.006], [0.639, 10.264, 11.453], [3.973, 8.956, 6.138], [8.483, 4.338, 12.073], [6.451, 1.424, 7.058], [7.039, 2.131, 12.073], [10.462, 5.994, 12.673], [10.213, 9.863, 7.616], [9.904, 5.025, 11.552], [3.249, 3.959, 13.141], [1.187, 9.284, 5.539], [5.687, 6.141, 9.516], [5.164, 3.106, 17.076], [9.506, 5.06, 7.87], [9.397, 6.043, 10.32], [4.196, 4.897, 12.275], [5.422, 9.258, 8.457], [1.712, 4.614, 7.596], [3.032, 2.526, 6.864], [6.487, 8.022, 6.407], [5.645, 2.652, 6.346], [4.127, 6.443, 9.848], [9.346, 2.083, 6.32], [3.34, 6.514, 8.437], [2.411, 8.58, 6.411], [6.914, 4.845, 7.604], [4.632, 1.094, 12.433], [8.411, 7.38, 8.143], [0.583, 9.443, 10.063], [6.768, 10.398, 13.47], [1.179, 2.498, 10.578], [0.404, 7.352, 8.54], [8.251, 6.157, 5.821], [1.647, 2.975, 7.618], [6.047, 0.08, 6.254], [4.717, 7.697, 12.387], [5.942, 1.275, 8.591], [7.061, 3.682, 11.646], [10.173, 9.781, 5.995], [5.401, 0.031, 9.477], [8.738, 3.546, 5.836], [3.912, 0.359, 10.022], [0.667, 8.96, 8.56], [4.023, 6.109, 17.86], [10.377, 9.431, 12.555], [2.581, 2.286, 11.365], [9.37, 4.138, 16.303], [2.429, 4.72, 22.784], [9.426, 4.714, 22.79], [0.677, 0.578, 22.492], [0.682, 7.303, 23.885], [7.661, 7.427, 20.253], [6.044, 9.782, 20.719], [7.68, 5.829, 22.505], [7.657, 10.651, 19.719], [7.68, 0.58, 22.499], [5.931, 6.16, 24.316], [0.661, 3.3, 22.301], [4.178, 2.05, 23.885], [9.191, 1.444, 15.177], [2.427, 0.91, 24.302], [7.836, 8.142, 15.12], [5.926, 3.348, 24.269], [2.324, 9.862, 20.617], [2.437, 8.603, 24.248], [4.196, 8.552, 22.296], [0.673, 2.052, 23.884], [2.555, 4.642, 20.667], [4.187, 7.305, 23.884], [0.776, 4.492, 18.334], [9.433, 8.601, 24.262], [9.65, 7.219, 20.288], [2.433, 6.164, 24.308], [2.42, 3.35, 24.251], [5.932, 9.965, 22.78], [1.508, 0.64, 18.963], [9.429, 0.905, 24.31], [4.181, 0.58, 22.49], [5.937, 8.602, 24.26], [7.664, 3.885, 20.087], [6.092, 8.832, 14.53], [5.932, 4.714, 22.793], [8.017, 0.589, 17.784], [4.55, 2.471, 20.261], [0.685, 9.306, 18.645], [4.09, 5.75, 19.833], [5.923, 0.905, 24.308], [4.654, 3.567, 18.559], [8.628, 3.066, 18.66], [7.676, 2.051, 23.892], [6.541, 1.964, 20.107], [9.428, 9.964, 22.783], [4.206, 8.764, 18.116], [9.435, 6.158, 24.314], [4.186, 3.301, 22.304], [2.568, 2.188, 19.877], [4.184, 5.827, 22.5], [8.367, 2.326, 16.902], [6.679, 3.56, 16.695], [5.62, 4.437, 20.693], [0.537, 9.893, 15.359], [9.419, 3.348, 24.268], [7.674, 3.298, 22.307], [2.43, 9.969, 22.776], [9.223, 9.999, 20.688], [0.678, 5.826, 22.499], [4.236, 8.962, 20.152], [10.619, 1.703, 19.785], [0.795, 3.495, 20.139], [9.504, 4.386, 20.75], [9.952, 6.619, 17.008], [4.355, 0.439, 19.206], [2.522, 3.65, 14.873], [7.49, 5.713, 19.214], [0.676, 8.551, 22.299], [7.684, 7.305, 23.891], [0.846, 8.173, 20.233], [7.686, 8.55, 22.302], [2.696, 7.622, 15.991], [0.308, 1.034, 15.539], [4.091, 7.473, 16.803], [5.411, 7.218, 20.236], [7.472, 5.978, 16.666], [2.723, 0.535, 17.137], [5.401, 7.115, 15.754], [4.302, 10.578, 17.372], [4.196, 8.845, 13.372], [10.654, 5.112, 16.858], [10.762, 1.406, 17.215], [4.086, 3.572, 15.99], [1.814, 8.363, 13.818], [6.298, 7.672, 12.714], [1.394, 5.065, 15.62], [5.308, 1.486, 17.044], [1.502, 2.006, 14.688], [2.724, 7.318, 20.083], [5.757, 4.426, 12.3], [4.886, 9.69, 15.977], [9.292, 9.054, 16.982], [8.723, 7.76, 12.692]]}, "run_times": ["melt and quench of 2 cells with the learned potential PET-MAD, 64 runs (166 atoms): 2,007 to 5,670 s each on 4 vCPUs (AMD EPYC, Intel Xeon).", "r²SCAN relaxation, 128 runs (166 atoms): 115 to 1,144 s each on 16 vCPUs (AMD EPYC, Intel Xeon).", "HSE06 single point, 4 runs (166 atoms): 723 to 1,045 s each on 16 vCPUs (AMD EPYC, Intel Xeon)."]}